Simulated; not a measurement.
{"reaction": "AgCl(NH3) → AgCl + NH3", "what": "Loss of NH3 from amminechlorosilver as a neutral molecule, in the gas", "ligands": {"NH3": "ammine"}, "about": "Each species is calculated as one uncharged molecule in vacuum, in its lowest form found, whatever its form in a real solid, liquid or vapour. Molecules are chosen to fill series, and some have never been made.", "series": ["Loss of NH3 from MCl(NH3) as a neutral molecule, in the gas", "Loss of L from AgClL as a neutral molecule, in the gas"], "method": {"program": "The DFT code, in Gaussian basis sets, with all electrons and scalar relativity (X2C).", "structures": "Shapes, conformers and spins were searched with the learned potential OrbMol-v2. The lowest few of each spin were then relaxed in PBE0-D3(BJ), which also gave the harmonic vibrations. That used x2c-TZVPPall on C and H, and the energies' basis on other atoms.", "energies": "Single points on those structures, each with a search for lower electronic states, in x2c-TZVPPall (quadruple zeta from K on) with added diffuse functions, and with no counterpoise correction. Open shells are unrestricted, and so is a singlet where that lowers it. Each species has the spin that is lowest in ωB97M-V, which is the main method. ωB97M(2) is a double hybrid. Its second-order term can fail badly for a partly filled d shell, above all in the first row.", "CCSD(T)": "On restricted Hartree–Fock orbitals, in x2c-TZVPPall, plus MP2's change on going to x2c-QZVPPall with added diffuse functions. Hf to Hg instead have cc-pwCVTZ-PP and cc-pwCVQZ-PP, with core potentials. The valence is correlated, with any shells just under it, and the rest is frozen. It isn't extrapolated to a complete basis.", "thermal_terms": "An ideal gas at 1 bar, of rigid rotors with PBE0-D3(BJ)'s unscaled harmonic vibrations. The entropy of modes under about 100 cm⁻¹ is damped by Grimme's formula. Only one conformer counts, so entropies and free energies of floppy molecules are rough. All the methods share these terms, and the spin–orbit shift.", "charges_and_bond_orders": "Intrinsic charges and spin populations come from the DFT code's own form of intrinsic atomic orbitals, and bond orders are Wiberg–Mayer indices in similar orbitals.", "spin_orbit_coupling": "Its shift is that of self-consistent two-component PBE0, in a triple-zeta basis with spin–orbit core potentials on heavy atoms. A light degenerate radical has its first-order lowering instead, and a free F, Cl or Br atom has its hydride's shift plus that lowering (an atom's from the DFT code's built-in PBE atom)."}, "check_against_measurements": "This reaction counts as unchecked, as the check had too few cases like it. On 25 measured binding enthalpies of neutral ligands (mostly CO on transition metals, and amines and ethers on group 13), ωB97M-V is off by a mean of 13 kJ/mol (12%), and misses the marks that were set beforehand.", "check_of_the_search": "Of 139 random reactions that were searched again, with 2.5 times the effort and other random starts, 0 of 263 species and 2 of 32 saddles came out over 4 kJ/mol lower. The largest fall in a barrier was 41 kJ/mol (13%). The reaction enthalpies moved by a mean of 0.1 kJ/mol (0.04%). That leaves out 1 whose repeat hadn't ended.", "products_less_reactants": {"enthalpy_at_298_K_kJ_per_mol": {"ωB97M-V": 117.6, "PBE0-D3(BJ)": 124.2, "r²SCAN-D4": 133.9, "ωB97M(2)": 129.1, "CCSD(T)": 128.9}, "agreement": "The 5 values agree on its sign. They span 16 kJ/mol, or 14% of ωB97M-V's.", "its_parts_kJ_per_mol": {"ωB97M-V electronic energy": 125.3, "spin–orbit shift": 0.3, "PBE0-D3(BJ) zero-point energy": -11.0, "heating to 298 K": 3.0}, "PBE0-D3(BJ)_entropy_at_298_K_J_per_mol_K": 136, "ωB97M-V_Gibbs_energy_at_1_bar_kJ_per_mol": {"298 K": 77, "500 K": 49, "700 K": 21}, "D3(BJ)_dispersion's_part_of_PBE0's_value_kJ_per_mol": 4.6}, "the_broken_bond_in_PBE0-D3(BJ)": {"ligand": "NH3", "distances_Å": {"Ag–N": 2.158}, "bond_order": 0.31, "relaxed_force_constant_N_per_m": 115, "ligand's_intrinsic_charge_e": 0.16, "ligand's_Bader_charge_e": 0.17, "electronic_energy_to_part_the_unrelaxed_fragments_kJ_per_mol": 132, "their_relaxation_afterwards_kJ_per_mol": {"the rest": 0, "the ligand": 0}}, "ceilings_on_the_rate": {"method": "A rough ceiling, as no path was searched: the equilibrium constant, times the rate at which the two products would rejoin if every collision of hard spheres 5 Å across did so, and at most kT/h. A barrier to rejoining, a change of spin or the need to line up makes the real rate lower, perhaps by powers of ten. It's the forward rate alone, in the high-pressure limit, so a small molecule at a reactor's pressure can be far slower, and a surface far faster. The rates aren't checked against measurements, and an error of 10 kJ/mol changes one 8-fold at 300 °C. The methods share their entropies, whose error can be tenfold too, and isn't in the spread.", "200 °C": {"log10_of_the_rate_per_s": {"ωB97M-V": 4.2, "PBE0-D3(BJ)": 3.5, "r²SCAN-D4": 2.4, "ωB97M(2)": 2.9, "CCSD(T)": 2.9}, "spread_across_methods_in_powers_of_ten": 1.8, "in_ωB97M-V": {"set_by": "the products' parting", "ΔH_kJ_per_mol": 117, "log10_of_the_prefactor_of_exp(−ΔH/RT)_per_s": 17.1}}, "300 °C": {"log10_of_the_rate_per_s": {"ωB97M-V": 6.4, "PBE0-D3(BJ)": 5.8, "r²SCAN-D4": 4.9, "ωB97M(2)": 5.4, "CCSD(T)": 5.4}, "spread_across_methods_in_powers_of_ten": 1.5, "in_ωB97M-V": {"set_by": "the products' parting", "ΔH_kJ_per_mol": 116, "log10_of_the_prefactor_of_exp(−ΔH/RT)_per_s": 17.0}}, "400 °C": {"log10_of_the_rate_per_s": {"ωB97M-V": 8.0, "PBE0-D3(BJ)": 7.5, "r²SCAN-D4": 6.7, "ωB97M(2)": 7.1, "CCSD(T)": 7.1}, "spread_across_methods_in_powers_of_ten": 1.3, "in_ωB97M-V": {"set_by": "the products' parting", "ΔH_kJ_per_mol": 115, "log10_of_the_prefactor_of_exp(−ΔH/RT)_per_s": 16.9}}}, "species": [{"species": "AgCl(NH3)", "name": "amminechlorosilver", "formula": "H3AgClN", "spin": "singlet", "starts_relaxed": {"by the learned potential": 40, "by DFT, until clearly higher": 3}, "in_PBE0-D3(BJ)": {"bonds_to_the_centre": [{"ligand": "Cl", "count": 1, "distances_Å": {"Ag–Cl": 2.271}, "bond_order": 0.56, "relaxed_force_constant_N_per_m": 185, "ligand's_intrinsic_charge_e": -0.66}, {"ligand": "NH3", "count": 1, "distances_Å": {"Ag–N": 2.158}, "bond_order": 0.31, "relaxed_force_constant_N_per_m": 115, "ligand's_intrinsic_charge_e": 0.16}], "angles_degrees": {"Cl–Ag–N": [180]}, "centre's_charge_e": {"intrinsic": 0.5, "Bader": 0.45}, "dipole_moment_D": 9.54, "highest_filled_level_eV": -6.81, "orbital_gap_eV": 5.35, "zero_point_energy_kJ_per_mol": 103.6, "entropy_at_298_K_J_per_mol_K": 303, "strongest_harmonic_infrared_bands_[cm⁻¹,km/mol]": [[315, 15], [569, 51], [1198, 131], [1661, 48], [3624, 87]], "atoms_Å": "Ag 0.000 0.000 0.000; Cl -0.854 -0.997 1.853; N 0.812 0.948 -1.761; H 0.198 0.832 -2.558; H 1.712 0.556 -2.010; H 0.941 1.942 -1.619"}}, {"species": "AgCl", "name": "silver monochloride", "formula": "AgCl", "spin": "singlet", "spins_tried": ["singlet", "triplet"], "starts_relaxed": {"by the learned potential": 14, "by DFT, until clearly higher": 2}, "in_PBE0-D3(BJ)": {"bonds_to_the_centre": [{"ligand": "Cl", "count": 1, "distances_Å": {"Ag–Cl": 2.289}, "bond_order": 0.68, "relaxed_force_constant_N_per_m": 175, "ligand's_intrinsic_charge_e": -0.62}], "centre's_charge_e": {"intrinsic": 0.62, "Bader": 0.56}, "dipole_moment_D": 5.67, "highest_filled_level_eV": -7.58, "orbital_gap_eV": 4.43, "zero_point_energy_kJ_per_mol": 2.0, "entropy_at_298_K_J_per_mol_K": 246, "strongest_harmonic_infrared_bands_[cm⁻¹,km/mol]": [[333, 19]], "atoms_Å": "Ag 0.000 0.000 0.000; Cl 0.054 0.846 2.126"}}, {"species": "NH3", "name": "ammonia", "formula": "H3N", "smiles": "N", "spin": "singlet"}], "run_times": ["search over shapes, conformers and spins, with the learned potential OrbMol-v2, 3 runs (2 to 6 atoms): 11 to 40 s each on 4 vCPUs (AMD EPYC).", "PBE0-D3(BJ) relaxations and vibrations, in the DFT code, 3 runs (2 to 6 atoms): 7 to 190 s each on 4 vCPUs (AMD EPYC).", "single points in four functionals, with PBE0's charges and bond orders, in the DFT code, 3 runs (2 to 6 atoms): 15 to 73 s each on 4 vCPUs (AMD EPYC).", "PBE0 single points without and with spin–orbit coupling, in the DFT code, 3 runs (2 to 6 atoms): 3 to 7 s each on 4 vCPUs (AMD EPYC).", "CCSD(T) in a triple-zeta basis, and MP2 in a quadruple-zeta one, in the DFT code (6 atoms): 23 s on 8 vCPUs (AMD EPYC).", "CCSD(T) in a triple-zeta basis, and MP2 in a quadruple-zeta one, in the DFT code, 2 runs (2 to 4 atoms): 3 to 10 s each on 4 vCPUs (AMD EPYC).", "PBE0-D3(BJ) single points of the two unrelaxed fragments, in the DFT code (2 atoms): 11 s on 4 vCPUs (AMD EPYC)."]}